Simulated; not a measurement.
{"formula": "Y2AgAuS4", "space_group": "P-6m2", "property": "large polarons", "method": {"name": "r²SCAN+rVV10, by Fröhlich's model and Feynman's solution of it, from the band masses, the Born charges and the vibrations at Γ, with the response to a field in r²SCAN", "program": "dft", "known_error": "In our tests on six simple semiconductors and halides, the electrons' coupling lay within 20% of the value that follows from measurements in five (listed by Devreese, arXiv:cond-mat/0004497) and was half of it in CuCl (whose measured phonon we took from memory), and holes, edges of d or f bands and compounds of Pb, Bi or Po weren't tested."}, "notes": ["Spin–orbit coupling is left out. Where an edge is made of the levels of Au, other than s levels, it can change that carrier's mass severalfold, and the other values change with the mass.", "Masses are in electron masses, at the polar phonons' energy from each band edge, and α is the Fröhlich coupling. The model leaves out short-range forces, which can trap a carrier whatever its α.", "The remaining notes are on the crystal's structure and ground state.", "r²SCAN+rVV10 puts Cu's and Ag's filled d levels too high, so such a compound's gap is typically 0.6 to 1.1 eV too narrow, and can close.", "With spin–orbit coupling a gap in r²SCAN+rVV10 is usually too narrow, so it needn't be nearer the real one than the gap without."], "caution": "Some of these results are doubtful; see the notes after them.", "structure": {"cell": {"a": 4.046, "c": 14.884}, "sites": [["Ag", "1a", 0, 0, 0], ["Y", "2h", "1/3", "2/3", 0.2523], ["Au", "1f", "2/3", "1/3", 0.5], ["S", "2g", 0, 0, 0.157], ["S", "2i", "2/3", "1/3", 0.3469]], "relaxed_in": "r²SCAN+rVV10", "starting_structure": "a calculated one from the Open Quantum Materials Database"}, "values": {"electron_frohlich_coupling": null, "electron_polaron_binding_meV": null, "electron_polaron_mass_m_e": null, "hole_frohlich_coupling": null, "hole_polaron_binding_meV": null, "hole_polaron_mass_m_e": null, "mean_longitudinal_polar_phonon_meV": null}, "ground_state": {"method": "r²SCAN+rVV10", "program": "dft", "energy_above_hull_meV_per_atom": 85, "magnetic_order": "none"}, "notes_on_the_results": {"notes": ["A vibration at Γ is too near zero to tell whether the crystal would distort. It lies at 14i cm⁻¹, and its kinetic energy is 58% Y and 42% S.", "ε∞ is 5.42. What follows is for the undistorted crystal, and leaves out any vibration that stays imaginary with the long wave's own field. By the others, 1/ε∞ − 1/ε₀, as a mean over directions, is 0.0781. The longitudinal polar modes that screen most lie between 31 and 48 meV. Of all this, only ε∞ counts as a value.", "Electrons, at M: the conductivity mass is 0.71, and α uses ⟨√m⟩² = 0.87. Summed over the polar modes, α is 1.52, and with a mean phonon of 35 meV the length √(ħ/2mω) is 11.1 Å. The polaron is bound by 54.8 meV, and its mass is 1.0. With the band's anisotropy, the coupling is taken to add to the polaron's mass as α = 1.92 would in a round band. By direction and band, the masses run from about 0.42 to 4.7 or more, so one mass stands for them only roughly. None of these numbers for the electrons counts as a value, since the crystal may distort.", "Holes, at Γ: the conductivity mass is 0.66, and α uses ⟨√m⟩² = 0.62, over 2 bands. Summed over the polar modes, α is 1.24, and with a mean phonon of 35 meV the length √(ħ/2mω) is 13.2 Å. The polaron is bound by 44.3 meV, and its mass is 0.82. None of these numbers for the holes counts as a value, since the crystal may distort."]}, "run_times": {"this_property": ["r²SCAN+rVV10 finite-difference Γ-point phonons with their ground state (8 atoms, 98 k-points): 25 s on 16 vCPUs (AMD EPYC).", "r²SCAN DFPT permittivity and Born charges with their ground state (8 atoms, 98 k-points, further k-points of its own for the field's response): 21 s on 16 vCPUs (AMD EPYC).", "r²SCAN+rVV10 single point with band energies, 2 runs (8 atoms, 72 k-points): 31 s (bands at 49 k-points) and 35 s (bands at 42 k-points) on 4 vCPUs (Intel Xeon).", "Together these used 17 vCPU-minutes."]}}